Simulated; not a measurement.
{"formula": "PbS", "space_group": "P6_3/m", "property": "refractive index and optical absorption", "method": {"name": "r²SCAN+rVV10 by independent particles, moved to HSE06's gap, without excitons, local fields, phonons or spin–orbit coupling", "program": "dft", "known_error": "In our tests on 54 crystals with direct gaps over 1.2 eV, it missed the refractive index measured below the gap by 3% on average, while Abbe numbers were about a quarter too high, and absorption near the edge was often only half the measured."}, "notes": ["Local fields would lower the index and the absorption most for light polarised perpendicular to its chains. If p, d or f levels of Pb form a band edge, spin–orbit coupling mixes them, which can brighten a weak or forbidden transition, though not one that parity forbids.", "The onsets share the error of HSE06's gap. In our tests on 56 compounds of Tl, Pb or Bi, HSE06 without spin–orbit coupling missed the measured gap by 0.5 eV on average, and was usually too wide.", "Coordinates of k are in the reciprocal axes of the conventional cell.", "The remaining notes are on the crystal's structure and ground state.", "Without spin–orbit coupling, the gap in r²SCAN+rVV10 of a compound of Pb, Bi or Po can be far wider than the real one, as it is in PbTe and Bi₂Te₃.", "With spin–orbit coupling a gap in r²SCAN+rVV10 is usually too narrow, so it needn't be nearer the real one than the gap without."], "caution": "Some of these results are doubtful; see the notes after them.", "structure": {"cell": {"a": 8.304, "c": 5.896}, "sites": [["Pb", "6h", 0.075, 0.377, 0.25], ["S", "6h", 0.3422, 0.2625, 0.25]], "relaxed_in": "r²SCAN+rVV10", "starting_structure": "a calculated one from the Alexandria database"}, "values": {"refractive_index_at_long_wavelengths": 3.12, "electronic_permittivity": 9.72, "refractive_index_at_589_nm": 3.84, "refractive_index_at_589_nm_by_polarisation": {"across c": 3.73, "along c": 4.06}, "birefringence_at_long_wavelengths": 0.223, "birefringence_at_589_nm": 0.335, "abbe_number": null, "onset_of_direct_absorption_at_1_per_μm_eV": 2.28, "onset_above_band_gap_eV": 0.31, "onset_of_direct_absorption_at_10_per_μm_eV": 2.35, "direct_absorption_at_589_nm_per_μm": 0, "efficiency_of_an_ideal_solar_cell_0.5_μm_thick_by_direct_absorption_percent": 14.3}, "measured": ["Measured on PbS (Fm-3m): electronic permittivity 17.9 (298 K).", "Measured on PbS (Fm-3m): electronic permittivity 17.2 (298 K).", "Measured on PbS (NaCl type, Fm-3m): electronic permittivity 18.4 (77 K).", "Measured on PbS (Fm-3m): refractive index 4 (at 1000 nm).", "Measured on PbS (galena, Fm-3m): refractive index 4.3 (single crystal, absorbing crystal).", "Measured on PbS (Fm-3m): refractive index 4.1.", "Measured on PbS (Fm-3m): refractive index 3.88 (at 413.3 nm).", "Measured on PbS (galena, Fm-3m): refractive index 4.3 (at 589 nm).", "Measured on PbS (Fm-3m): refractive index 4 (at 10600 nm, 298 K).", "Measured on PbS (Fm-3m): refractive index 4.29 (at 619.9 nm).", "Measured on PbS (Fm-3m): refractive index 4.2 (at 1900 nm, 298 K)."], "ground_state": {"method": "r²SCAN+rVV10", "program": "dft", "energy_above_hull_meV_per_atom": 131, "magnetic_order": "none"}, "notes_on_the_results": {"notes": ["Every transition is moved up by 0.38 eV, which makes the least direct gap 2.26 eV, as in HSE06. The band gap in HSE06 is 1.97 eV, and without phonons nothing is absorbed between the two.", "The transition across r²SCAN+rVV10's least direct gap, at a point near k = (0.2, 0.11, 0), is weak: its Kane energy 2|p|²/m is 0.16 eV, as a mean over polarisations (0.25 across c and 0.00 along c). The first transition at that point whose mean Kane energy is 1 eV or more lies 1.24 eV higher. But absorption is strong just above that gap, so the transition across the least direct gap doesn't describe the edge.", "The polarisations' onsets lie close together: their spread, from where one reaches 1 per μm to where all do, is 0.01 eV.", "Up to 9 eV, the mean ε₂, smoothed by 0.1 eV, has a peak of 18 at 4.0 eV.", "The mean index rises by 0.5548 from 656 to 486 nm, for an Abbe number of 5.1, which doesn't count, since the crystal absorbs at or near those wavelengths.", "Sunlight (AM1.5G) offers 15.3 mA/cm² above the band gap of 1.97 eV, of which a film 500 nm thick on a mirror, with no reflection at its front, absorbs 9.4 by direct transitions. With only the radiative loss of a perfect absorber with that gap, a film's efficiency would be 14.3%.", "Spin–orbit coupling, which is left out, narrows the least direct gap by 0.64 eV, and may move the onsets by as much. The absorption at 589 nm could then be much stronger. A solar cell's efficiency could be far from this one.", "The remaining notes are on the crystal's structure and ground state.", "The crystal's relaxation moved far from the starting structure.", "The crystal lies 131 meV per atom above another structure of this formula, a measured one (COD 9013402) in space group Fm-3m."]}, "run_times": {"this_property": ["HSE06 single point with band energies (12 atoms, 36 k-points, bands at 6 k-points): 27 s on 16 vCPUs (AMD EPYC).", "r²SCAN+rVV10 single point with independent-particle optics (12 atoms, 80 k-points, 123 bands, k·p interpolation between the k-points): 35 s on 4 vCPUs (AMD EPYC).", "r²SCAN+rVV10 single point with independent-particle optics (12 atoms, 80 k-points, 1 k-point for the optics, 23 empty bands): 21 s on 4 vCPUs (AMD EPYC).", "Together these used 11 vCPU-minutes."]}}